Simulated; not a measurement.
{"formula": "TlSrI3", "space_group": "Cmcm", "property": "relaxed structure and formation energy", "method": {"name": "r²SCAN+rVV10", "program": "our DFT code"}, "notes": ["A learned potential took the relaxation's first steps, and DFT finished it. No distortion of lower symmetry was looked for, except any that an order of spins or orbitals brings, so the crystal may be unstable against one.", "The values with spin–orbit coupling rest on a further run, with no atom moved. All the others leave it out. In our tests on six compounds, our DFT code and VASP differed by 0.01 eV per atom on average in the coupling's effect on the formation energy.", "The hull is built from a list of measured and predicted phases of these elements, in the same method. Most of those were relaxed by a learned potential and then loosely by DFT, which in a few left the potential's cell as it was.", "Without spin–orbit coupling, which lowers free atoms of Tl, Pb, Bi and Po, the cohesive energy is too high.", "A label such as I1 counts that element's sites, in the structure's order.", "Without spin–orbit coupling, the gap in r²SCAN+rVV10 of a halide of Tl or Pb is typically about 10% too narrow.", "With spin–orbit coupling a gap in r²SCAN+rVV10 is usually too narrow, so it needn't be nearer the real one than the gap without."], "caution": "Some of these results are doubtful; see the notes after them.", "structure": {"cell": {"a": 4.698, "b": 15.104, "c": 11.87}, "sites": [["Tl", "4c", 0, 0.2494, 0.25], ["Sr", "4a", 0, 0, 0], ["I", "4c", 0, 0.9158, 0.25], ["I", "8f", 0, 0.3569, 0.5603]], "relaxed_in": "r²SCAN+rVV10", "before_relaxation": {"source": "a calculated one, made by putting other elements into a structure from the Materials Project or the Crystallography Open Database and relaxing it with the learned potential PET-OMat", "space_group": "Cmcm", "cell": {"a": 4.772, "b": 15.702, "c": 12.092}, "sites": [["Tl", "4c", 0, 0.2531, 0.25], ["Sr", "4a", 0, 0, 0], ["I", "4c", 0, 0.9146, 0.25], ["I", "8f", 0, 0.3615, 0.5609]]}}, "values": {"formation_energy_eV_per_atom": -1.455, "energy_above_hull_meV_per_atom": 11, "cohesive_energy_eV_per_atom": 3.19, "band_gap_eV": 3.68, "gap_is_direct": false, "least_direct_gap_eV": 3.85, "density_g_per_cm3": 5.31, "volume_Å3_per_atom": 42.11, "magnetic_order": "none", "formation_energy_with_spin_orbit_eV_per_atom": -1.407, "band_gap_with_spin_orbit_eV": 3.24, "least_direct_gap_with_spin_orbit_eV": 3.39, "dimensions_of_bonding": 3, "is_polar": false, "nearest_neighbours_Å": {"Sr–I": 3.23, "Tl–I": 3.44}, "neighbours": {"Tl": "8 I (2 at 3.44, 4 at 3.63 and 2 at 4.03 Å)", "Sr": "6 I (2 at 3.23 and 4 at 3.27 Å) [SrI₆ octahedron, angles 87 to 93°]", "I1": "2 Sr at 3.23 Å and 2 Tl at 3.44 Å", "I2": "2 Sr at 3.27 Å (92° apart) and 3 Tl (2 at 3.63 and 1 at 4.03 Å)"}, "lowest_mixture_of_other_formulas": [{"formula": "TlSr2I5", "space_group": "P2_1/c", "share_of_atoms": 0.8, "formation_energy_eV_per_atom": -1.652, "structure_is_from": "the Materials Project"}, {"formula": "TlI", "space_group": "Cmcm", "share_of_atoms": 0.2, "formation_energy_eV_per_atom": -0.724, "structure_is_from": "the Materials Project"}], "energy_above_that_mixture_meV_per_atom": 11}, "notes_on_the_results": {"notes": ["Through its 8 I, Tl shares faces with 2 Tl, edges with 4 Tl and 6 Sr, and corners with 4 Sr. Through its 6 I, Sr shares edges with 6 Tl and 2 Sr, and corners with 4 Tl and 2 Sr (Sr–I–Sr 134°).", "The formation energy is relative to hcp Tl, fcc Sr (ferromagnetic in r²SCAN+rVV10, unlike the real metal; the moments lower that metal by about 8 meV per Sr atom) and solid I₂.", "Learned potentials relaxed some other structures of this formula and put them higher, and DFT didn't calculate them, so one may still be lower. The nearest is in space group P2_1/m, and is estimated to lie about 35 meV per atom higher.", "The relaxed crystal is itself among the listed phases, one from our own calculations.", "No moments survive from a start with parallel spins.", "The band gap is indirect, from a point near k = (0, 0.15, 0.41) to the zone-boundary point k = (0, 1, 0). The least direct gap lies at a point near k = (0, 0.82, 0). Here k is in the reciprocal axes of the conventional cell."], "on_the_method": {"known_error": "On compounds with a large volume per atom in our tests, it missed measured formation enthalpies by 0.06 eV per atom and volumes by 1.7% on average. Its competing phases and elements may have used any of our builds. Put on one zero, their energies agreed within 0.13 meV per atom in nine of ten, but about one magnetic run in fifty ended in another state."}}, "run_times": {"relaxation_and_ground_state": ["Our DFT code, r²SCAN+rVV10 single point, 2 runs (10 atoms): 17 s (20 k-points) and 21 s (24 k-points, spin-polarised) on 4 vCPUs (Intel Xeon).", "Our DFT code, r²SCAN+rVV10 relaxation (10 atoms, 24 k-points, 6 steps): 30 s on 4 vCPUs (Intel Xeon).", "Our DFT code, r²SCAN+rVV10 relaxation (10 atoms, 96 k-points, 2 steps): 12 s on 16 vCPUs (Intel Xeon).", "Our DFT code, r²SCAN+rVV10 single point with band energies (10 atoms, 24 k-points, bands at 49 k-points): 9 s on 16 vCPUs (Intel Xeon).", "Our DFT code, r²SCAN+rVV10 single point with band energies, 2 runs (10 atoms, 24 k-points): 23 s (bands at 22 k-points) and 32 s (bands at 24 k-points) on 4 vCPUs (Intel Xeon).", "Our DFT code, r²SCAN+rVV10+SOC single point with band energies, 2 runs (10 atoms, 20 k-points): 14 s (bands at 11 k-points) and 16 s (with a search for the band edges over many further k-points) on 16 vCPUs (Intel Xeon).", "Together these used 22 vCPU-minutes."]}}